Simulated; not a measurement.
{"formula": "CuAu4Zn2Ge", "space_group": "R-3m", "property": "plasma frequency and Fermi velocity", "method": {"name": "r²SCAN", "program": "The DFT code and BoltzTraP2 26.3.1", "known_error": "In our tests on 28 metals, its plasma frequencies missed the measured ones by 13% in the median and were mostly too high, most of all in the magnets Fe and FeSn, at 1.7 and 2.6 times the measured."}, "notes": ["BoltzTraP2 interpolated the bands from 438 irreducible k-points. The sums over the Fermi surface are at 300 K, without spin–orbit coupling. The plasma frequency is Drude's, unscreened. All electrons are taken to have one mean free path λ, which isn't calculated. Correlations that make electrons heavier are left out."], "values": {"plasma_frequency_eV": 7.18, "rms_fermi_velocity_1e5_m_per_s": 10.9, "resistivity_times_mean_free_path_1e-16_ohm_m2": 10.9, "lowest_plasma_frequency_eV": 7.04, "highest_plasma_frequency_eV": 7.26, "resistivity_times_mean_free_path_along_best_axis_1e-16_ohm_m2": 10.8, "resistivity_times_mean_free_path_along_worst_axis_1e-16_ohm_m2": 10.9}, "structure": {"cell": {"a": 4.411, "c": 22.857}, "sites": [["Cu", "3a", 0, 0, 0], ["Au", "6c", 0, 0, 0.1196], ["Au", "6c", 0, 0, 0.3737], ["Zn", "6c", 0, 0, 0.2573], ["Ge", "3b", 0, 0, 0.5]], "relaxed_in": "r²SCAN", "starting_structure": "a calculated one from the Alexandria database"}, "ground_state": {"method": "r²SCAN", "program": "dft", "energy_above_hull_meV_per_atom": 104, "magnetic_order": "none"}, "notes_on_the_results": {"notes": ["The plasma frequency is 7.26 eV in the ab plane and 7.04 along c, with a root mean square of 7.18. On their own k-mesh, these sums have 0.26 states per eV and atom at the Fermi level.", "The resistivity times λ is 10.9 × 10⁻¹⁶ Ω m² in the ab plane and 10.8 along c, with a harmonic mean of 10.9."]}, "run_times": {"this_property": ["r²SCAN single point with band energies, 2 runs (8 atoms, 392 k-points): 24 s (bands at 66 k-points) and 71 s (bands at 169 k-points) on 4 vCPUs (Intel Xeon).", "r²SCAN single point with band energies, 3 runs (8 atoms, 392 k-points): from 14 s (bands at 438 k-points) to 22 s (bands at 320 k-points) on 16 vCPUs, summing to 52 s.", "BoltzTraP2, band interpolation and Boltzmann transport, 3 runs (8 atoms): from 13 s (5 bands, 438 irreducible k-points) to 17 s (5 bands, 169 irreducible k-points) on 4 vCPUs (AMD EPYC), summing to 45 s.", "Together these used 23 vCPU-minutes."]}}